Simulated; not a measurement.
{"formula": "CaMg11Zn", "space_group": "C2/m", "property": "orbital make-up of the electronic states", "method": {"name": "r²SCAN, with Löwdin's projections of the states", "program": "our DFT code", "known_error": "In our tests on 61 crystals, our DFT code and VASP agreed within 0.05 eV on a centre and 1 point on a share nine times in ten, but another choice of orbitals often changes a share by 10 to 60% of itself, and typically moves a centre by 0.1 eV, or by 0.3 for an early metal's d and 0.7 for a metal's p."}, "notes": ["Our DFT code projects the states on free atoms' orbitals, made orthogonal by Löwdin's method, and our own script averages over energy, so counts and shares are approximate.", "A shell's centre is the mean energy of the middle 80% of its filled states, over all its element's atoms, and its marks are the means around their 10% and 90% points. Its count includes its share of the bonds, so a formally empty shell has one too.", "In our tests against measurement (in arXiv:1505.05245 and arXiv:2007.11150), r²SCAN put the d states of Zn and Cd 1.6 to 3.2 eV too high.", "Energies are from the Fermi level, and states are counted down to −17 eV. A shell may have gaps between its marks, so its centre is a mean and needn't be a level. Weight in a distant band can pull a mark far out, and the centre too.", "Densities of states are of both spins, and are converged to about 5%, except beside narrow peaks and in dips. Those at the Fermi level are averaged over about 0.1 eV, so beside a steep edge they take in its tail.", "The empty d shell of Ca is projected on for the shares, and not for the counts.", "The d shell of Ca is wide enough to take in part of the neighbours' states, so its weight at the Fermi level can be too high."], "caution": "Some of these results are doubtful; see the notes after them.", "values": {"filled_shells": {"Zn 3d": {"electrons_per_atom": 10.0, "centre_eV": -7.46, "lower_mark_eV": -7.5, "upper_mark_eV": -7.4}}, "states_at_the_fermi_level_per_eV_per_atom": 0.36, "mean_states_per_eV_per_atom_in_ranges_from_the_fermi_level": {"−1.5 to 0 eV": 0.42, "−0.3 to 0 eV": 0.43, "0 to 0.3 eV": 0.4, "0 to 1.5 eV": 0.39}, "shares_at_the_fermi_level_percent": {"Ca 3d": 16, "the rest": 84}, "states_at_the_fermi_level_per_eV_per_atom_of_its_element": {"Ca 3d": 0.77, "Zn 3d": 0.004}}, "structure": {"cell": {"a": 5.775, "b": 14.512, "c": 7.695, "beta": 110.42}, "sites": [["Ca", "2a", 0, 0, 0], ["Mg", "2c", 0, 0, 0.5], ["Mg", "4e", 0.25, 0.25, 0], ["Mg", "8j", 0.0999, 0.3949, 0.2204], ["Mg", "8j", 0.1762, 0.1736, 0.3568], ["Zn", "2d", 0, 0.5, 0.5]], "relaxed_in": "r²SCAN", "starting_structure": "a calculated one from the Alexandria database"}, "ground_state": {"method": "r²SCAN", "program": "our DFT code", "energy_above_hull_meV_per_atom": 16, "magnetic_order": "none"}, "notes_on_the_results": {"notes": ["Within 1.5 eV of the Fermi level the density of states, per eV and atom and averaged over about 0.1 eV, is highest (0.54) at the upper end of that range. Within 1.5 eV of the Fermi level it is lowest (0.32) at +0.40 eV.", "The rest of the states lies in shells that aren't named, such as most elements' outer s, or in no orbital, as between the atoms. At the Fermi level it is so large that the named shells are a poor description. Most metals' empty p shells aren't projected on, so their neighbours' counts and shares take in part of that weight."]}, "run_times": {"this_property": ["Our DFT code, r²SCAN single point with density of states, 2 runs (13 atoms, 245 k-points, 1,521-point k-mesh for the density of states): 55 to 57 s each on 16 vCPUs (AMD EPYC).", "Of these, the runs added for the analysis of the shells (methods run: r²SCAN) used 15 vCPU-minutes.", "Of these, the runs added for the analysis of the Fermi level (methods run: r²SCAN) used 15 vCPU-minutes.", "A calculation may also rest on runs that weren't added for it."]}}